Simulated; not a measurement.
{"formula": "CsMg4Sb2As", "space_group": "P4/mmm", "property": "spin–orbit splittings at the band edges", "method": {"name": "r²SCAN with spin–orbit coupling", "program": "dft", "known_error": "In our tests on 11 semiconductors with no atom heavier than tellurium, r²SCAN's split-off energies were typically 5% under the measured ones (in Carrier and Wei, arXiv:cond-mat/0403409), while its gaps are usually too narrow, and its spin splittings have had only one test against measurement (Sakano et al., arXiv:1205.3005)."}, "notes": ["The bands, and so the gap, were made self-consistent with spin–orbit coupling, with no atom moved.", "The crystal has an inversion, which with time reversal keeps every level twofold, so no band's spins are split.", "The remaining notes are on the crystal's structure and ground state.", "The gap in r²SCAN+rVV10 is typically 20 to 30% too narrow, by our tests.", "With spin–orbit coupling a gap in r²SCAN+rVV10 is usually too narrow, so it needn't be nearer the real one than the gap without."], "structure": {"cell": {"a": 4.621, "c": 11.14}, "sites": [["Cs", "1a", 0, 0, 0], ["Mg", "4i", 0, 0.5, 0.3505], ["Sb", "2h", 0.5, 0.5, 0.2107], ["As", "1b", 0, 0, 0.5]], "relaxed_in": "r²SCAN+rVV10", "starting_structure": "a calculated one from the Open Quantum Materials Database"}, "values": {"r²SCAN_gap_without_the_coupling_eV": 1.25, "r²SCAN_gap_with_the_coupling_eV": 1.08, "valence_top_at": "Γ", "conduction_bottom_at": "Γ", "valence_spin_splitting_meV": 0, "valence_spin_splitting_coefficient_α_eV_Å": 0, "conduction_spin_splitting_meV": 0, "conduction_spin_splitting_coefficient_α_eV_Å": 0}, "ground_state": {"method": "r²SCAN+rVV10", "program": "dft", "energy_above_hull_meV_per_atom": 24, "magnetic_order": "none"}, "notes_on_the_results": {"notes": ["Without the coupling, the valence edge at Γ has three levels within 50 meV. With it, the second pair of levels there lies 39 meV lower than the first, and the third 559 meV lower. The closest fit to one threefold level has a split-off energy of 538 meV. That doesn't count as a value, since without the coupling another level lies 555 meV lower, and the coupling here may be strong enough to mingle the two.", "Without the coupling, the conduction edge isn't a threefold level that lies clear of the other bands, so it gets no split-off energy."]}, "run_times": {"this_property": ["r²SCAN single point, 2 runs (8 atoms): 9 s (36 k-points) and 18 s (192 k-points) on 4 vCPUs (Intel Xeon).", "r²SCAN single point with band energies, 2 runs (8 atoms, 36 k-points): 12 s (bands at 15 k-points) and 18 s (bands at 40 k-points) on 4 vCPUs (Intel Xeon).", "r²SCAN+SOC single point with band energies (8 atoms, 36 k-points, with a search for the band edges over many further k-points): 7 s on 16 vCPUs (Intel Xeon).", "Together these used 5.7 vCPU-minutes."]}}